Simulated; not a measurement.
{"formula": "Cd4ZnTe5", "space_group": "R3m", "property": "spin–orbit splittings at the band edges", "method": {"name": "r²SCAN with spin–orbit coupling", "program": "dft", "known_error": "In our tests on 11 semiconductors with no atom heavier than tellurium, r²SCAN's split-off energies were typically 5% under the measured ones (in Carrier and Wei, arXiv:cond-mat/0403409), while its gaps are usually too narrow, and its spin splittings have had only one test against measurement (Sakano et al., arXiv:1205.3005)."}, "notes": ["The bands, and so the gap, were made self-consistent with spin–orbit coupling, with no atom moved.", "The remaining notes are on the crystal's structure and ground state.", "Without spin–orbit coupling, a narrow gap in r²SCAN+rVV10 of a compound of Sb, Te, Hg or Tl can be too wide as well as too narrow.", "With spin–orbit coupling a gap in r²SCAN+rVV10 is usually too narrow, so it needn't be nearer the real one than the gap without."], "caution": "Some of these results are doubtful; see the notes after them.", "values": {"r²SCAN_gap_without_the_coupling_eV": 1.19, "r²SCAN_gap_with_the_coupling_eV": 0.92, "valence_top_at": "Γ", "conduction_bottom_at": "Γ", "valence_spin_splitting_meV": 0, "valence_spin_splitting_coefficient_α_eV_Å": "under 0.05", "conduction_spin_splitting_meV": 0, "conduction_spin_splitting_coefficient_α_eV_Å": 0.13}, "measured": ["Measured on ZnCd4Te5 (alloy, F-43m): band gap 1.57 eV (300 K, optical transmission cut-on).", "Measured on Cd0.8Zn0.2Te (alloy, F-43m): optical gap 1.57 eV (300 K, transmission cut-on energy, optical transmission)."], "structure": {"cell": {"a": 4.543, "c": 55.94}, "sites": [["Cd", "3a", 0, 0, 0], ["Cd", "3a", 0, 0, 0.1969], ["Cd", "3a", 0, 0, 0.4015], ["Cd", "3a", 0, 0, 0.5985], ["Zn", "3a", 0, 0, 0.7997], ["Te", "3a", 0, 0, 0.1465], ["Te", "3a", 0, 0, 0.3512], ["Te", "3a", 0, 0, 0.5482], ["Te", "3a", 0, 0, 0.7526], ["Te", "3a", 0, 0, 0.9497]], "relaxed_in": "r²SCAN+rVV10", "starting_structure": "a calculated one from the Alexandria database"}, "ground_state": {"method": "r²SCAN+rVV10", "program": "dft", "energy_above_hull_meV_per_atom": 14, "magnetic_order": "none"}, "notes_on_the_results": {"notes": ["Without the coupling, the valence edge at Γ has three levels within 89 meV. With it, the second pair of levels there lies 68 meV lower than the first, and the third 281 meV lower. The closest fit to one threefold level has a split-off energy of 235 meV. That doesn't count as a value, since without the coupling another level lies only 182 meV beyond them, and may be among those pairs.", "Without the coupling, the conduction edge isn't a threefold level that lies clear of the other bands, so it gets no split-off energy.", "Spins at the valence edge: the band's two branches lie within 1 meV of each other. Near Γ they have no splitting that is linear in k, or one with a coefficient under 0.05 eV Å.", "Spins at the conduction edge: the band's two branches lie within 1 meV of each other. Near Γ they part by 2αk, with a linear coefficient α of 0.13 eV Å across [0 0 1] and next to nothing along it. The spins circle round the point at right angles to k, in Rashba's pattern. Their component along any one axis makes up at most 50% of their squared length, with each direction of k weighted by its splitting squared. By the same measure, Rashba's pattern makes up 100%."]}, "run_times": {"this_property": ["r²SCAN single point, 2 runs (10 atoms): 5 s (25 k-points) and 25 s (128 k-points) on 4 vCPUs.", "r²SCAN single point with band energies (10 atoms, 25 k-points, bands at 35 k-points): 5 s on 16 vCPUs (AMD EPYC).", "r²SCAN single point with band energies (10 atoms, 25 k-points, bands at 7 k-points): 12 s on 4 vCPUs (Intel Xeon 6975P-C).", "r²SCAN+SOC single point with band energies (10 atoms, 25 k-points, with a search for the band edges over many further k-points): 45 s on 16 vCPUs (AMD EPYC).", "Together these used 16 vCPU-minutes."]}}